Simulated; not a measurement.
{"formula": "ScZr2Ga6", "space_group": "P6/mmm", "property": "orbital make-up of the electronic states", "method": {"name": "r²SCAN, with Löwdin's projections of the states", "program": "our DFT code", "known_error": "In our tests on 61 crystals, our DFT code and VASP agreed within 0.05 eV on a centre and 1 point on a share nine times in ten, but another choice of orbitals often changes a share by 10 to 60% of itself, and typically moves a centre by 0.1 eV, or by 0.3 for an early metal's d and 0.7 for a metal's p."}, "notes": ["Our DFT code projects the states on free atoms' orbitals, made orthogonal by Löwdin's method, and our own script averages over energy, so counts and shares are approximate.", "A shell's centre is the mean energy of the middle 80% of its filled states, over all its element's atoms, and its marks are the means around their 10% and 90% points. Its count includes its share of the bonds, so a formally empty shell has one too.", "Energies are from the Fermi level, and states are counted down to −17 eV. A shell may have gaps between its marks, so its centre is a mean and needn't be a level. Weight in a distant band can pull a mark far out, and the centre too.", "Densities of states are of both spins, and are converged to about 5%, except beside narrow peaks and in dips. Those at the Fermi level are averaged over about 0.1 eV, so beside a steep edge they take in its tail.", "The rest of the states lies in shells that aren't named, such as most elements' outer s, or in no orbital, as between the atoms. Most metals' empty p shells aren't projected on, so their neighbours' counts and shares take in part of that weight.", "The d shell of Sc is wide enough to take in part of the neighbours' states, so its weight in the filled states and at the Fermi level can be too high."], "structure": {"cell": {"a": 7.099, "c": 3.677}, "sites": [["Sc", "1a", 0, 0, 0], ["Zr", "2c", "1/3", "2/3", 0], ["Ga", "6k", 0.3335, 0, 0.5]], "relaxed_in": "r²SCAN", "starting_structure": "a calculated one from the Alexandria database"}, "values": {"filled_shells": {"Sc 3d": {"electrons_per_atom": 1.9, "centre_eV": -1.78, "lower_mark_eV": -6.1, "upper_mark_eV": -0.3}, "Zr 4d": {"electrons_per_atom": 3.1, "centre_eV": -2.04, "lower_mark_eV": -6.4, "upper_mark_eV": -0.4}, "Ga 4s": {"electrons_per_atom": 0.9, "centre_eV": -7.86, "lower_mark_eV": -10.3, "upper_mark_eV": -3.9}, "Ga 4p": {"electrons_per_atom": 2.4, "centre_eV": -3.59, "lower_mark_eV": -8.2, "upper_mark_eV": -1.0}}, "states_at_the_fermi_level_per_eV_per_atom": 0.34, "mean_states_per_eV_per_atom_in_ranges_from_the_fermi_level": {"−1.5 to 0 eV": 0.47, "−0.3 to 0 eV": 0.38, "0 to 0.3 eV": 0.29, "0 to 1.5 eV": 0.33}, "shares_at_the_fermi_level_percent": {"Zr 4d": 45, "Ga 4p": 27, "Sc 3d": 23, "Ga 4s": 2, "the rest": 3}, "states_at_the_fermi_level_per_eV_per_atom_of_its_element": {"Sc 3d": 0.71, "Zr 4d": 0.69, "Ga 4s": 0.013, "Ga 4p": 0.14}}, "ground_state": {"method": "r²SCAN", "program": "our DFT code", "energy_above_hull_meV_per_atom": 61, "magnetic_order": "none"}, "notes_on_the_results": {"notes": ["Within 1.5 eV of the Fermi level the density of states, per eV and atom and averaged over about 0.1 eV, is highest (0.63) at the upper end of that range. Within 1.5 eV of the Fermi level it is lowest (0.16) at +0.40 eV."]}, "run_times": {"this_property": ["Our DFT code, r²SCAN single point with density of states (9 atoms, 360 k-points, 2,178-point k-mesh for the density of states): 7 s on 16 vCPUs (AMD EPYC)."]}}